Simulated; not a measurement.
{"formula": "Cs3Rb3Zn2O5", "space_group": "Cm", "property": "band gap", "method": {"name": "HSE06, without phonons or spin–orbit coupling, but for the values that name the coupling", "program": "dft", "known_error": "In our tests on 31 oxides and halides of Zn, Cd, Ga, In, Ge, Sn or Sb, HSE06's gap was nearly always narrower than the measured one, by 0.55 eV on average."}, "notes": ["Coordinates of k are in the reciprocal axes of the conventional cell."], "structure": {"cell": {"a": 7.328, "b": 12.079, "c": 7.036, "beta": 95.5}, "sites": [["Cs", "2a", 0, 0, 0], ["Cs", "4b", 0.1271, 0.2932, 0.7899], ["Rb", "2a", 0.27, 0, 0.6112], ["Rb", "4b", 0.1372, 0.2673, 0.2987], ["Zn", "2a", 0.4275, 0, 0.144], ["Zn", "2a", 0.8294, 0, 0.4883], ["O", "2a", 0.5769, 0, 0.3835], ["O", "4b", 0.3342, 0.1337, 0.0355], ["O", "4b", 0.4459, 0.3647, 0.5489]], "relaxed_in": "r²SCAN", "starting_structure": "a calculated one from the Open Quantum Materials Database"}, "values": {"band_gap_eV": 3.05, "gap_type": "indirect", "valence_top_at": "zone-boundary point k = (0, 1, 0.5)", "conduction_bottom_at": "Γ", "least_direct_gap_eV": 3.17, "least_direct_gap_at": "Γ", "band_gap_with_spin_orbit_eV": 3.04}, "ground_state": {"method": "r²SCAN", "program": "dft", "energy_above_hull_meV_per_atom": 14, "band_gap_eV": 2.15, "magnetic_order": "none"}, "notes_on_the_results": {"notes": ["The gap with spin–orbit coupling is HSE06's, less the 0.01 eV that the coupling takes from the gap in r²SCAN on this structure."]}, "run_times": {"this_property": ["HSE06 single point with band energies (13 atoms, 36 k-points, bands at 4 k-points): 50 s on 16 vCPUs (Intel Xeon).", "r²SCAN+SOC single point with band energies (13 atoms, 32 k-points, with a search for the band edges over many further k-points): 67 s on 16 vCPUs (Intel Xeon).", "Together these used 31 vCPU-minutes.", "Of these, the runs added for a study of the band edges with spin–orbit coupling (methods run: r²SCAN+SOC) used 18 vCPU-minutes.", "A calculation may also rest on runs that weren't added for it."]}}